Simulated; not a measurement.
{"formula": "ScTiSbO6", "space_group": "P-31c", "property": "point defect", "of": {"defect": "Mg on Sc's site"}, "method": {"name": "r²SCAN supercell at one k-point, searched from several starting structures in PBEsol, relaxed in VASP, given its energies by single points in our DFT code, corrected for its size, and set against HSE06's band edges", "program": "VASP 6.6.1 for the supercells' structures, with our DFT code for their energies, our DFT code for the band edges and the permittivity, and pydefect 0.10.1 for the correction", "known_error": "Twenty-four acceptors' levels were 0.26 eV from measured ones on average, and mostly too deep, and localised holes were up to 0.8 eV too deep; formation energies were 0.5 eV off for Schottky and Frenkel pairs, nearly all in halides, and a like calculation of neutral oxygen vacancies was 0.8 eV off. All those tests but the oxygen vacancies' had VASP's energies for the supercells, and not our DFT code's. The cells weren't relaxed again in our DFT code, which would usually change the energies only slightly. A capture's relaxation and emission peak are more sensitive to that."}, "notes": ["Charges from +3 to −1 were calculated, in a supercell of 72 atoms whose images lie 10.2 Å apart. There, at one mean-value k-point, away from Γ, VASP relaxed 15 defect structures with PBEsol, and then, with r²SCAN, the best at each charge that the defect held. A relaxation stops, often at its first step in the second functional, once it is predicted to gain under 4 meV more in the first or 8 meV in the second, and that gain is counted. One that runs out of steps may have up to 50 meV left. The size correction (after Kumagai and Oba) uses a static permittivity of 27 to 28 by axis.", "Its structure at a charge of +1 isn't described here, and may differ by bonds that are broken or made. Only the nearest neighbours are listed, so longer bonds may be left out. In such a compound of Ti, HSE06's gap may be too wide as well as too narrow, and the levels' depths err with it. The edges' error also passes into the formation energies of charged states, and of those with a shallow or localised carrier.", "The remaining notes are on the crystal's structure and ground state.", "In a wide-gap oxide of Ti, V, Nb, Ta, Mo or W, the gap in r²SCAN is typically 0 to 15% below the measured edge of absorption, by our tests."], "caution": "Some of these results are doubtful; see the notes after them.", "values": {"host_band_gap_eV": 4.44, "stable_charges": null, "transition_levels": [{"charges": "+1/0", "above_valence_band_eV": null, "below_conduction_band_eV": null}, {"charges": "0/-1", "above_valence_band_eV": 0.91, "below_conduction_band_eV": 3.53, "kind": "hole localised at the defect"}], "formation_energy_with_fermi_level_at_valence_band_top_eV": {"+1": null, "0": 2.02, "-1": 2.93}, "formation_energy_with_fermi_level_in_mid_gap_eV": 0.71, "growth_for_these_energies": {"favours_the_defect": "most", "chemical_potentials_from_elements_at_0_K_eV": {"Mg": -5.18, "Sc": -8.03}, "in_equilibrium_with": ["the phases into which the crystal would decompose, in its place", "O₂ gas at 1000 K and 1 bar", "solid ScSbO₄ from OQMD", "solid MgSb₂O₆ from the Materials Project", "solid Sc₁₁Sb₃O₂₄ (structure by analogy)"]}, "unpaired_electrons": {"+1": 0, "0": 1, "-1": 0}, "capture_of_a_carrier": {"charge_before": 0, "captures": "electron", "zero_phonon_line_eV": 3.53, "relaxation_energy_eV": 1.26, "mean_phonon_energy_meV": 57, "huang_rhys_factor": 21.9, "classical_barrier_to_nonradiative_capture_eV": 1.02, "emission_peak_if_radiative_eV": 2.27, "emission_width_at_300_K_eV": 0.71}}, "structure": {"cell": {"a": 5.103, "c": 9.12}, "sites": [["Sc", "2b", 0, 0, 0], ["Ti", "2c", "1/3", "2/3", 0.25], ["Sb", "2d", "2/3", "1/3", 0.25], ["O", "12i", 0.0025, 0.3497, 0.1334]], "relaxed_in": "r²SCAN", "starting_structure": "a calculated one from the Alexandria database"}, "ground_state": {"method": "r²SCAN", "program": "our DFT code", "energy_above_hull_meV_per_atom": 58, "magnetic_order": "none"}, "notes_on_the_results": {"notes": ["Aligned by the mean electrostatic potential, HSE06's valence-band top lies 0.73 eV below r²SCAN's, and its conduction-band bottom 0.53 eV above r²SCAN's, whose gap is 3.17 eV with the supercell's settings. These values leave out spin–orbit coupling, which hardly changes the ground state's gap. Unless it is said below, a deep level stays put while those edges move, so its depth changes by that edge's shift.", "The formation energies and levels are from single points in our DFT code with r²SCAN, at the same k-point, on the structures that VASP relaxed: the perfect cell's and the defect's at charges of +2, +1, 0 and −1, and also as the trapped hole distorts it. The elements' energies are our DFT code's too, as the chemical potentials are. The structures, the spins, the orbitals that decide which states count and the relaxation that follows a capture are VASP's. So are r²SCAN's own gap and band edges above, and the energy by which the perfect crystal traps a carrier, which therefore compares only roughly with the energies here.", "At the level (0/−1) the hole is localised on a single O (one with 1 Mg, 1 Sb and 1 Ti neighbours). Its energy is taken from the orbital that it empties, in the distorted cell with that orbital filled, since r²SCAN would spread it out, and moves with the valence-band top from r²SCAN to HSE06.", "At a charge of −1, it has 6 O at 2.17 Å, where Sc had 6 O at 2.15 Å. At a charge of +2, with one unpaired electron and 51% of the atoms' spin on one O, it has 6 O at 2.00 to 2.33 Å, where Sc had 6 O at 2.15 Å, and one O atom has moved 1.3 Å off its site, and two O have formed a bond of 1.45 Å. At a charge of 0 the defect has the localised hole. 75% of its orbital is on one O, with 9% on another O nearby. The first O's bond to Ti, of 1.91 Å, lengthens by 0.27 Å, its bond to Sb, of 1.97 Å, lengthens by 0.08 Å, and its bond to Mg, of 2.18 Å, lengthens by 0.03 Å.", "These energies put the crystal 58 meV per atom above its competing phases of other formulas, so it is taken as level with them, which narrows the chemical potentials' range or fixes them.", "At a charge of 0 the defect can capture an electron from the conduction-band bottom, which frees 3.53 eV. The atoms then move, by 2.5 amu^½ Å in mass-weighted distance, and give 1.26 eV to phonons, so the emission peaks at 2.27 eV. Of that relaxation, 0.34 eV is the correction for the cell's size, mostly for the ions' polarisation beyond it. The motion and its forces are only those within the cell. By the forces that set off that motion, the phonons' mean energy is 57 meV, and so the Huang–Rhys factor is 22. That makes the band 0.63 eV wide at half its height in the cold, and 0.71 eV at 300 K. The two states' parabolas cross 1.0 eV up, which is the classical barrier to capture without light. Any error in HSE06's gap passes into these energies. Stiff modes rule the phonons' mean energy, so the Huang–Rhys factor is a lower bound. The electron is taken from its band's edge, though by this method it first traps itself in this crystal, by 0.42 eV, which would lower the zero-phonon line by as much. In our tests in GaN, this method's emission peaks were 0.15 to 0.9 eV too low.", "At a charge of +2, but for the move of the valence-band top to HSE06's, holes are bound hardly more deeply than in the perfect crystal, if at all, and may lie on the host. So that charge isn't counted. The closed shell at a charge of +1 came out unstable beside a stable open one, from whose structure it wasn't started. So a lower form or spin of it may have been missed, and its energy and levels aren't settled. By this method a hole also traps itself in the perfect crystal, by 0.67 eV, so no more than the rest of its depth binds it to the defect. Whether a charge more positive than +1 is stable isn't known, since that turns on an energy that this method can't give.", "These numbers aren't settled, and are only for information. The charges that came out stable are +2, 0 and −1. With the Fermi level at the valence-band top, the formation energy came out at 1.26 eV at a charge of +2 and 2.13 eV at +1. Counted from the valence-band top, the runs put the level (+2/0) at 0.38 eV.", "O₂ is taken as no richer than at 1000 K and 1 bar, and all else is at 0 K. With the Fermi level less than 1.51 eV below the conduction-band bottom its energy is below zero, so it would form until it had pushed the Fermi level back. No growth is in equilibrium with so unstable a crystal. Its own atoms' chemical potentials are on average 0.06 eV higher than those that are used, and one element's may be many times that, which would shift the formation energies, but not the levels."]}, "run_times": {"this_property": ["Our DFT code, r²SCAN single point (18 atoms, 48 k-points): 11 s on 4 vCPUs (Intel Xeon).", "Our DFT code, HSE06 single point with band energies (18 atoms, 32 k-points, bands at 1 k-point): 31 s on 16 vCPUs (Intel Xeon).", "Our DFT code, r²SCAN single point with band energies (18 atoms, 144 k-points, bands at 4 k-points): 23 s on 4 vCPUs (Intel Xeon).", "Our DFT code, r²SCAN DFPT Γ-point phonons, permittivity and Born charges with their ground state (18 atoms, 48 k-points, further k-points of its own for the field's response): 26 s on 16 vCPUs (AMD EPYC).", "pydefect, finite-size charge corrections, 20 runs: 1 to 3 s each on 4 vCPUs (AMD EPYC), summing to 39 s.", "Our DFT code, r²SCAN single point, 6 runs (72 atoms, 1 k-point): from 23 s (charged cell) to 48 s (spin-polarised, charged cell) on 4 vCPUs (Intel Xeon), summing to 3.3 min.", "Our DFT code, r²SCAN single point with band energies (18 atoms, 144 k-points, bands at 14 k-points): 36 s on 4 vCPUs (Intel Xeon).", "Its runs, timed or not, include those on the perfect crystal, and any on an element, but not those behind its hull of competing phases."]}}